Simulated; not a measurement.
{"formula": "YNi", "space_group": "Pnma", "property": "a calculation that gave no result", "of": "relaxed structure and ground state", "method": {"name": "vdW-DF-cx", "program": "VASP 6.6.1", "in_general": "The crystal is relaxed with density functional theory in VASP, a plane-wave PAW code, using vdW-DF-cx, a nonlocal van der Waals functional, with spin. DFT starts from a learned potential's guess (PET-MAD or PET-OMat) where that lies near the starting structure, and from the starting structure too where the guess goes far. A few collinear magnetic orders are tried wherever a moment survives, and the relaxation keeps the starting symmetry unless such an order lowers it. All this is at 0 K, for perfectly ordered crystals, without zero-point energy, spin–orbit coupling or a Hubbard U. VASP gives the energies, forces and stresses, and our own optimiser moves the atoms and the cell, with the stress corrected for the finite cutoff."}, "notes": ["Its times may leave out other runs that it had begun."], "structure": {"relaxed_in": null, "starting_structure": "a measured one from the Crystallography Open Database", "before_relaxation": {"space_group": "Pnma", "cell": {"a": 7.156, "b": 4.124, "c": 5.515}, "sites": [["Y", "4c", 0.1798, 0.25, 0.1325], ["Ni", "4c", 0.0357, 0.25, 0.6233]]}}, "notes_on_the_results": {"notes": ["The electrons did not reach self-consistency."]}, "run_times": {"this_calculation": ["VASP, vdW-DF-cx single point, with its SCF unconverged, 2 runs (8 atoms, 36 k-points, spin-polarised, light settings): 14 to 15 min each on 16 vCPUs (AMD EPYC).", "VASP, check of an input that wasn't run, unfinished: 1 s on 16 vCPUs (AMD EPYC).", "Together these used 7.7 vCPU-hours."]}}